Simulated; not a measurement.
{"formula": "AgCdRhCl6", "space_group": "P-31c", "property": "band gap", "method": {"name": "HSE06, without phonons or spin–orbit coupling, but for the values that name the coupling", "program": "dft", "known_error": "In our tests on 13 compounds of Ru, Rh or Os without moments, to which it gave under 2.3 eV, HSE06's gap was always wider than the measured one, by 0.35 eV on average."}, "notes": ["If this gap lies between the filled and the empty d levels of Rh, excitations within that shell can absorb light far below it.", "HSE06's band edges were sought on its k-mesh, at points where the ground state's bands lie at or near their edges, and where its own levels pointed to a narrower gap. So a place that symmetry doesn't fix is usually taken from those bands, and is only rough.", "Coordinates of k are in the reciprocal axes of the conventional cell."], "values": {"band_gap_eV": 2.93, "gap_type": "indirect", "valence_top_at": "Γ", "conduction_bottom_at": "near k = (0.45, −0.21, 0.37)", "least_direct_gap_eV": 3.08, "least_direct_gap_at": "near k = (0.25, 0.25, 0.5)", "band_gap_with_spin_orbit_eV": 2.9}, "structure": {"cell": {"a": 6.427, "c": 11.629}, "sites": [["Ag", "2b", 0, 0, 0], ["Cd", "2c", "1/3", "2/3", 0.25], ["Rh", "2d", "2/3", "1/3", 0.25], ["Cl", "12i", 0.0326, 0.3704, 0.6321]], "relaxed_in": "r²SCAN", "starting_structure": "a calculated one from the Alexandria database"}, "ground_state": {"method": "r²SCAN", "program": "dft", "energy_above_hull_meV_per_atom": 13, "band_gap_eV": 1.74, "magnetic_order": "none"}, "notes_on_the_results": {"notes": ["The gap with spin–orbit coupling is HSE06's, less the 0.03 eV that the coupling takes from the gap in r²SCAN on this structure."]}, "run_times": {"this_property": ["HSE06 single point with band energies (18 atoms, 32 k-points, bands at 2 k-points): 68 s on 16 vCPUs (Intel Xeon).", "r²SCAN+SOC single point with band energies (18 atoms, 32 k-points, with a search for the band edges over many further k-points): 23 s on 16 vCPUs (Intel Xeon).", "Together these used 24 vCPU-minutes.", "Of these, the runs added for a study of the band edges with spin–orbit coupling (methods run: r²SCAN+SOC) used 6.1 vCPU-minutes.", "A calculation may also rest on runs that weren't added for it."]}}